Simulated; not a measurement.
{"formula": "Y3Ag4Ge4", "space_group": "Immm", "property": "electric field gradients and quadrupole couplings", "method": {"name": "r²SCAN", "program": "dft", "known_error": "In our tests on 74 crystals, 83 quadrupole couplings of various elements lay typically 10% from the measured ones, and within 25% four times in five, though small ones can be far off."}, "notes": ["The gradients are for atoms at rest. Vzz is the tensor's principal value of largest size. A coupling is the size of eQVzz/h, for the isotope's tabulated quadrupole moment Q (Stone, IAEA, INDC(NDS)-0833, 2021). A site's number counts its element's sites in the structure's order."], "caution": "Some of these results are doubtful; see the notes after them.", "structure": {"cell": {"a": 4.318, "b": 7.103, "c": 14.427}, "sites": [["Y", "2a", 0, 0, 0], ["Y", "4j", 0.5, 0, 0.3735], ["Ag", "8l", 0, 0.3031, 0.3304], ["Ge", "4h", 0, 0.1827, 0.5], ["Ge", "4i", 0, 0, 0.2167]], "relaxed_in": "r²SCAN", "starting_structure": "a calculated one from the Materials Cloud three-dimensional crystals database, as copied in the data set Massive Atomic Diversity"}, "values": {"sites": {"Y1": {"Vzz_1e21_V_per_m2": 3.22, "asymmetry": 0.28}, "Y2": {"Vzz_1e21_V_per_m2": 3.1, "asymmetry": 0.33}, "Ag": {"Vzz_1e21_V_per_m2": -3.07, "asymmetry": 0.39}, "Ge1": {"Vzz_1e21_V_per_m2": 8.73, "asymmetry": 0.45, "Vzz_axis": "along b (towards a neighbouring Ge)", "isotope": "73Ge", "quadrupole_coupling_size_MHz": 41.4, "highest_NQR_line_MHz": 6.79}, "Ge2": {"Vzz_1e21_V_per_m2": 8.03, "asymmetry": 0.79, "Vzz_axis": "along b", "isotope": "73Ge", "quadrupole_coupling_size_MHz": 38.1, "highest_NQR_line_MHz": 6.01}}}, "ground_state": {"method": "r²SCAN", "program": "dft", "energy_above_hull_meV_per_atom": 14, "magnetic_order": "none"}, "notes_on_the_results": {"notes": ["By Löwdin's projections, Ge1's p orbital along the axis of Vzz holds 0.94 electrons, and the two across it 1.18 each on average; Ge2's p orbital along the axis of Vzz holds 1.09 electrons, and the two across it 1.21 each on average. These counts move charge from anions to cations, so they compare only between sites with like neighbours, and to about 0.03 electron. In our tests such counts followed large changes of a gradient, but not always those of about 10%.", "At Y1, Y2 and Ag, a coarser mesh of k-points may change the gradient by up to a quarter, or by 0.04 × 10²¹ V/m² where it is small."]}, "run_times": {"this_property": ["r²SCAN single point with electric field gradients (11 atoms, 960 k-points): 12 s on 16 vCPUs (AMD EPYC).", "r²SCAN single point with electric field gradients (11 atoms, 432 k-points): 14 s on 4 vCPUs (AMD EPYC).", "r²SCAN single point (11 atoms, 432 k-points): 21 s on 4 vCPUs (AMD EPYC).", "Together these used 5.5 vCPU-minutes."]}}